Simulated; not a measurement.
{"formula": "RbPdHCl6", "space_group": "P-1", "property": "band gap", "method": {"name": "HSE06, without phonons or spin–orbit coupling, but for the values that name the coupling", "program": "dft", "known_error": "We have no test on such crystals, and in our tests on nine compounds of Pd, Pt or Ir without moments, none an oxide, fluoride or chloride, HSE06 missed the measured gap by 0.3 eV on average, either way."}, "notes": ["HSE06's band edges were sought on its k-mesh, at points where the ground state's bands lie at or near their edges, and where its own levels pointed to a narrower gap. So a place that symmetry doesn't fix is usually taken from those bands, and is only rough.", "Coordinates of k are in the reciprocal axes of the conventional cell."], "structure": {"cell": {"a": 5.928, "b": 6.103, "c": 7.538, "alpha": 104.39, "beta": 107.94, "gamma": 109.17}, "sites": [["Rb", "1a", 0, 0, 0], ["Pd", "1g", 0, 0.5, 0.5], ["H", "1h", 0.5, 0.5, 0.5], ["Cl", "2i", 0.082, 0.5934, 0.2381], ["Cl", "2i", 0.2793, 0.3041, 0.5264], ["Cl", "2i", 0.3546, 0.8787, 0.7397]], "relaxed_in": "r²SCAN+rVV10", "starting_structure": "a calculated one from the Alexandria database"}, "values": {"band_gap_eV": 2.06, "gap_type": "indirect", "valence_top_at": "near k = (−0.17, 0.17, 0.5)", "conduction_bottom_at": "zone-boundary point k = (0.5, −0.5, 0)", "least_direct_gap_eV": 2.33, "least_direct_gap_at": "near k = (0.2, −0.2, 0.46)", "band_gap_with_spin_orbit_eV": 2.06}, "ground_state": {"method": "r²SCAN+rVV10", "program": "dft", "energy_above_hull_meV_per_atom": 58, "band_gap_eV": 1.13, "magnetic_order": "none"}, "notes_on_the_results": {"notes": ["Spin–orbit coupling doesn't change the gap in r²SCAN on this structure, and so is taken not to change HSE06's."]}, "run_times": {"this_property": ["HSE06 single point with band energies (9 atoms, 72 k-points, bands at 6 k-points): 15 s on 16 vCPUs (Intel Xeon).", "r²SCAN single point (9 atoms, 48 k-points): 11 s on 4 vCPUs (Intel Xeon).", "r²SCAN single point (9 atoms, 210 k-points): 13 s on 16 vCPUs (Intel Xeon).", "r²SCAN single point with band energies, 2 runs (9 atoms, 48 k-points): 11 s (bands at 181 k-points) and 11 s (bands at 91 k-points) on 16 vCPUs (Intel Xeon).", "r²SCAN single point with band energies (9 atoms, 48 k-points, bands at 15 k-points): 16 s on 4 vCPUs (Intel Xeon).", "r²SCAN+SOC single point with band energies (9 atoms, 48 k-points, with a search for the band edges over many further k-points): 10 s on 16 vCPUs (Intel Xeon).", "Together these used 18 vCPU-minutes.", "Of these, the runs added for a study of the band edges with spin–orbit coupling (methods run: r²SCAN, r²SCAN+SOC) used 14 vCPU-minutes.", "A calculation may also rest on runs that weren't added for it."]}}